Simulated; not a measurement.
{"material": "amorphous SiO₂/largely crystalline HfO₂ with an oxide layer of 75% Sr and 25% Zr", "family": "dipole layers between amorphous silica and largely crystalline hafnia", "design": {"dopant": "Sr", "codopant": "Zr", "share": 25}, "added_cations_1e14_per_cm2": {"Sr": 5.44, "Zr": 1.81}, "method": "Learned potentials made this structure. NEP89 quenched the two films, and PET-MAD relaxed them, and then, with every mass set to 25 u, melted the middle of the stack at 5000 K, held it at 3200 K for 4.5 ps, cooled it to 1400 K in 9 ps and then to 100 K, and relaxed it. r²SCAN at 500 eV (PAW, Γ point, dipole correction) then relaxed it for up to 12 steps, towards 0.12 eV/Å. Atoms tagged 0 stayed where the potentials put them, and those tagged 2 moved as one body. The undoped stacks' and crystalline oxides' values were calculated beforehand in the DFT code, with the same PAW files. A threshold shift is the vacuum step of a blank, which is the same stack with a layer of HfO₂, less this stack's.", "check_against_measurements": "This method missed its check: for six elements, differences between mean shifts were 0.32 V off, where 0.25 was allowed and predicting no change gives 0.44. That supports a large change's direction, and not its size. The other quantities are unchecked. Measured with Sr alone, in other stacks: the most negative of five caps of unknown dose (Kirsch et al., Applied Physics Letters, 2008), whose shifts were 0.25 to 0.6 V in size (Sivasubramani et al., VLSI Symposium 2007). No measured shift was compared for Zr.", "limits": "There is no silicon channel, gate metal or fixed charge, and the layer was put at the interface by hand. The potentials have no explicit long-range electrostatics. PET-MAD's energies favour large dipoles more than r²SCAN's do, so it probably exaggerates differences between layers. The slab's free faces can set its gap. The melt's height is fixed by an assumed volume for each oxide, which the added thickness mostly repeats.", "note": "This is one small glass. Its step scatters from glass to glass by 0.6 to 1.2 V, depending on the layer, so only the mean of many is a prediction. A state's shares are as the DFT code divides it among the atoms, and another division would give other shares.", "zero_of_the_shifts": "The blank only adds HfO₂ to HfO₂, which should shift nothing, yet its vacuum step lies 0.26 ± 0.05 V from that of the stack with no layer, for an unknown cause. So the zero of these shifts is unsure by about that much, and those from the blank were mostly more negative than the measured ones.", "threshold_shift_of_all_cells_V": {"mean": -1.057, "standard_error": 0.075, "cells": 128, "mean_from_the_stack_with_no_layer": -0.793}, "r2SCAN": {"vacuum_step_hafnia_less_silica_eV": -0.264, "slab_gap_eV": 3.999, "highest_filled_state_shares": {"O": 0.94, "Si": 0.0, "Hf": 0.04, "Sr": 0.01, "Zr": 0.0}, "lowest_empty_state_shares": {"O": 0.61, "Si": 0.17, "Hf": 0.02, "Sr": 0.16, "Zr": 0.05}, "threshold_shift_V": -1.295, "largest_force_left_eV_per_angstrom": 0.07, "dopants": {"Sr": {"effective_coordination_number": 5.09, "oxygen_bond_angstrom": 2.548, "share_of_its_oxygens_on_Si": 0.43, "share_of_its_oxygens_on_Hf": 0.57}, "Zr": {"effective_coordination_number": 4.58, "oxygen_bond_angstrom": 2.045, "share_of_its_oxygens_on_Si": 0.56, "share_of_its_oxygens_on_Hf": 0.22}}, "Si_O_Si_bridges": 42, "oxygens_on_one_Si": 12, "O_O_bonds": 0}, "structure_from_the_learned_potentials": {"cell_angstrom": [10.5, 10.5, 29.0], "elements": "O O Si O O O O Si Si O O Si O O O Si O O Si Si Si O O Si O O O Si O O Si Si O O O O O Si Si O O O Si Si O O Si O O Si O O O O O O O O O Si O Si Si O O O O Si Si O O Si O Hf O Hf O Hf Hf O O Hf Hf O O O O Hf O O O O O O O Hf O Hf O Hf O Hf O O Hf O O Hf O O O Hf O Hf O O O O O Hf O O O Hf O O O O Hf Hf O Hf Hf Hf O O O Hf O O O O O Hf O Sr O O O O Sr Zr O O O Sr Sr O Zr Sr Sr O", "tags": "011101000101001110010010000011001100010010101110111010100001101011110111112211121121222211222112111112122111222222221111121112121221121222211222111111111111111111", "positions_angstrom": [[2.293, 9.936, 7.089], [7.606, 0.551, 10.104], [5.449, 8.004, 11.938], [2.77, 5.574, 10.528], [10.026, 10.475, 7.294], [10.174, 8.951, 11.039], [7.614, 9.796, 5.985], [3.198, 8.731, 6.494], [0.568, 2.601, 8.562], [3.275, 4.07, 12.858], [9.346, 1.275, 5.197], [3.909, 0.19, 11.566], [1.461, 1.271, 8.57], [9.196, 4.045, 5.329], [8.249, 4.73, 12.903], [6.716, 6.64, 9.6], [2.253, 0.007, 11.359], [6.15, 9.936, 8.141], [1.002, 10.329, 7.988], [7.229, 4.229, 11.705], [3.392, 6.002, 7.371], [3.493, 7.612, 7.647], [9.664, 6.289, 14.555], [0.441, 7.893, 5.694], [5.853, 1.203, 6.179], [0.282, 7.858, 7.336], [1.754, 5.787, 7.437], [6.083, 5.442, 6.636], [8.163, 7.464, 9.661], [4.848, 0.343, 10.252], [0.398, 6.431, 8.146], [9.341, 2.633, 6.118], [6.923, 5.358, 10.591], [3.844, 3.172, 10.419], [2.081, 8.043, 5.422], [0.166, 2.857, 7.02], [4.703, 9.292, 6.013], [2.982, 4.305, 9.619], [6.062, 10.117, 6.524], [10.09, 9.16, 5.113], [0.548, 5.043, 12.593], [6.029, 2.026, 8.64], [1.221, 3.269, 15.871], [9.2, 10.286, 5.889], [1.244, 9.331, 9.236], [1.481, 3.72, 9.286], [1.361, 9.165, 10.816], [9.614, 5.577, 7.55], [9.47, 1.077, 11.954], [4.296, 3.202, 11.979], [9.817, 2.238, 9.56], [6.267, 6.156, 8.079], [4.51, 6.932, 12.766], [4.55, 5.86, 6.169], [2.003, 7.897, 11.495], [10.116, 6.56, 5.182], [7.469, 5.895, 5.863], [5.995, 3.833, 6.64], [8.076, 2.392, 7.098], [6.165, 0.561, 9.325], [4.465, 9.347, 12.272], [9.087, 5.544, 5.974], [8.724, 1.645, 10.655], [3.85, 4.76, 8.34], [2.171, 7.201, 14.115], [9.276, 6.886, 12.011], [5.593, 7.575, 10.342], [9.532, 7.482, 10.54], [6.465, 2.39, 7.122], [7.89, 2.987, 10.978], [0.165, 6.648, 9.714], [9.635, 5.676, 13.066], [9.774, 4.596, 20.199], [8.286, 0.544, 19.676], [4.635, 0.512, 21.878], [8.127, 1.774, 23.456], [2.927, 4.584, 20.28], [1.074, 5.892, 19.732], [3.043, 3.405, 18.62], [6.373, 2.925, 23.885], [4.14, 9.995, 18.047], [2.868, 8.372, 18.368], [9.873, 4.359, 22.354], [4.897, 2.171, 18.594], [4.634, 5.762, 21.872], [9.88, 0.483, 23.831], [1.124, 0.517, 21.873], [4.629, 7.021, 23.454], [4.553, 4.706, 18.225], [1.332, 2.282, 14.575], [9.883, 8.174, 23.883], [8.13, 8.49, 22.07], [4.632, 8.488, 22.065], [7.822, 2.244, 18.719], [1.136, 4.257, 18.49], [4.628, 1.774, 23.457], [6.373, 10.303, 20.033], [4.7, 6.095, 19.743], [4.098, 1.599, 12.433], [6.331, 3.563, 18.174], [1.135, 9.762, 18.194], [1.125, 1.774, 23.455], [2.544, 2.678, 16.738], [1.124, 3.241, 22.064], [1.126, 7.025, 23.45], [2.868, 9.731, 20.25], [8.136, 4.72, 18.044], [9.683, 3.39, 18.475], [6.384, 0.484, 23.828], [4.627, 3.236, 22.062], [2.877, 5.732, 23.816], [9.88, 9.611, 22.357], [8.123, 5.767, 21.873], [2.876, 4.355, 22.351], [8.125, 3.24, 22.066], [1.119, 5.765, 21.87], [6.196, 3.621, 16.225], [2.646, 1.744, 19.681], [2.666, 8.222, 16.277], [9.835, 8.449, 18.085], [6.392, 4.611, 20.119], [2.877, 8.172, 23.882], [2.745, 7.059, 19.945], [4.459, 0.537, 19.677], [10.152, 1.747, 19.528], [6.378, 5.732, 23.83], [8.266, 7.235, 17.767], [6.377, 8.174, 23.887], [1.03, 6.893, 15.752], [6.383, 9.607, 22.359], [8.135, 0.516, 21.875], [1.115, 0.414, 19.827], [8.089, 6.101, 19.645], [6.376, 4.359, 22.356], [8.49, 9.971, 18.044], [9.875, 2.926, 23.883], [2.877, 0.482, 23.824], [8.129, 7.022, 23.458], [2.876, 2.923, 23.882], [1.384, 4.87, 15.684], [9.881, 9.781, 20.252], [1.13, 8.491, 22.06], [9.874, 5.733, 23.826], [2.88, 9.607, 22.357], [6.44, 7.178, 19.874], [6.317, 8.75, 17.758], [3.846, 10.335, 14.902], [5.707, 7.829, 15.493], [10.332, 8.534, 16.041], [5.814, 3.676, 12.33], [7.38, 5.855, 15.768], [2.552, 6.131, 12.426], [1.095, 7.002, 17.873], [9.897, 7.132, 19.772], [4.493, 7.307, 18.158], [4.439, 2.245, 15.169], [8.808, 9.335, 13.1], [10.342, 2.862, 16.654], [4.051, 8.396, 14.719], [1.651, 0.091, 15.985], [0.988, 2.578, 12.307], [6.853, 8.364, 12.566]]}, "structure_after_r2SCAN": {"cell_angstrom": [10.5, 10.5, 29.0], "elements": "O O Si O O O O Si Si O O Si O O O Si O O Si Si Si O O Si O O O Si O O Si Si O O O O O Si Si O O O Si Si O O Si O O Si O O O O O O O O O Si O Si Si O O O O Si Si O O Si O Hf O Hf O Hf Hf O O Hf Hf O O O O Hf O O O O O O O Hf O Hf O Hf O Hf O O Hf O O Hf O O O Hf O Hf O O O O O Hf O O O Hf O O O O Hf Hf O Hf Hf Hf O O O Hf O O O O O Hf O Sr O O O O Sr Zr O O O Sr Sr O Zr Sr Sr O", "tags": "011101000101001110010010000011001100010010101110111010100001101011110111112211121121222211222112111112122111222222221111121112121221121222211222111111111111111111", "positions_angstrom": [[2.293, 9.936, 7.089], [7.632, 0.48, 10.033], [5.337, 7.829, 12.083], [2.723, 5.556, 10.53], [10.026, 10.475, 7.294], [10.137, 8.912, 11.078], [7.614, 9.796, 5.985], [3.198, 8.731, 6.494], [0.568, 2.601, 8.562], [3.134, 3.961, 12.849], [9.346, 1.275, 5.197], [3.916, 0.127, 11.576], [1.461, 1.271, 8.57], [9.196, 4.045, 5.329], [8.127, 4.633, 12.826], [6.696, 6.617, 9.615], [2.272, -0.052, 11.332], [6.15, 9.936, 8.141], [1.002, 10.329, 7.988], [7.148, 4.144, 11.609], [3.392, 6.002, 7.371], [3.493, 7.612, 7.647], [9.315, 6.413, 14.369], [0.441, 7.893, 5.694], [5.853, 1.203, 6.179], [0.282, 7.858, 7.336], [1.754, 5.787, 7.437], [6.083, 5.442, 6.636], [8.096, 7.518, 9.604], [4.874, 0.298, 10.271], [0.398, 6.431, 8.146], [9.341, 2.633, 6.118], [6.987, 5.259, 10.456], [3.754, 3.129, 10.392], [2.081, 8.043, 5.422], [0.166, 2.857, 7.02], [4.703, 9.292, 6.013], [2.953, 4.304, 9.606], [6.062, 10.117, 6.524], [10.09, 9.16, 5.113], [0.375, 5.015, 12.549], [6.029, 2.026, 8.64], [0.573, 3.379, 15.742], [9.2, 10.286, 5.889], [1.176, 9.335, 9.24], [1.453, 3.748, 9.25], [1.312, 9.141, 10.822], [9.614, 5.577, 7.55], [9.511, 1.024, 11.882], [4.207, 3.157, 11.95], [9.804, 2.267, 9.554], [6.267, 6.156, 8.079], [4.233, 6.862, 12.823], [4.55, 5.86, 6.169], [1.969, 7.864, 11.464], [10.116, 6.56, 5.182], [7.469, 5.895, 5.863], [5.995, 3.833, 6.64], [8.076, 2.392, 7.098], [6.168, 0.552, 9.326], [4.495, 9.298, 12.313], [9.087, 5.544, 5.974], [8.716, 1.574, 10.627], [3.85, 4.76, 8.34], [1.75, 7.189, 14.006], [9.115, 6.804, 11.873], [5.565, 7.451, 10.469], [9.468, 7.509, 10.486], [6.465, 2.39, 7.122], [7.768, 2.839, 10.966], [0.123, 6.661, 9.698], [9.437, 5.631, 12.961], [9.036, 4.706, 20.008], [7.574, 0.668, 19.485], [3.904, 0.616, 21.694], [7.396, 1.878, 23.273], [2.205, 4.708, 20.104], [0.364, 5.997, 19.565], [2.338, 3.509, 18.48], [5.642, 3.029, 23.702], [3.437, 10.135, 17.87], [2.163, 8.517, 18.243], [9.142, 4.463, 22.171], [4.193, 2.298, 18.405], [3.904, 5.866, 21.689], [9.149, 0.587, 23.647], [0.393, 0.621, 21.69], [3.898, 7.125, 23.27], [3.825, 4.826, 18.049], [0.768, 2.43, 14.436], [9.152, 8.278, 23.7], [7.4, 8.594, 21.887], [3.901, 8.592, 21.882], [7.106, 2.356, 18.504], [0.42, 4.365, 18.331], [3.897, 1.878, 23.273], [5.658, 10.435, 19.834], [3.972, 6.202, 19.571], [4.1, 1.558, 12.402], [5.626, 3.703, 17.989], [0.415, 9.887, 18.006], [0.394, 1.878, 23.272], [1.823, 2.715, 16.648], [0.393, 3.345, 21.881], [0.396, 7.129, 23.267], [2.146, 9.844, 20.056], [7.43, 4.848, 17.85], [8.96, 3.505, 18.281], [5.653, 0.587, 23.645], [3.896, 3.34, 21.878], [2.146, 5.836, 23.632], [9.149, 9.715, 22.174], [7.392, 5.871, 21.69], [2.145, 4.459, 22.168], [7.394, 3.344, 21.883], [0.388, 5.869, 21.687], [5.503, 3.808, 16.041], [1.939, 1.861, 19.547], [2.014, 8.397, 16.125], [9.133, 8.556, 17.894], [5.678, 4.717, 19.928], [2.146, 8.276, 23.698], [2.02, 7.18, 19.797], [3.743, 0.672, 19.497], [9.431, 1.863, 19.326], [5.647, 5.836, 23.646], [7.581, 7.356, 17.533], [5.646, 8.277, 23.704], [0.509, 6.984, 15.638], [5.652, 9.711, 22.176], [7.404, 0.62, 21.692], [0.389, 0.539, 19.65], [7.384, 6.201, 19.472], [5.645, 4.462, 22.173], [7.804, 10.086, 17.858], [9.144, 3.03, 23.7], [2.146, 0.586, 23.641], [7.398, 7.126, 23.274], [2.145, 3.027, 23.698], [0.835, 4.969, 15.584], [9.167, 9.898, 20.063], [0.399, 8.595, 21.876], [9.143, 5.837, 23.642], [2.15, 9.711, 22.173], [5.741, 7.277, 19.686], [5.624, 8.862, 17.666], [3.112, 10.461, 14.619], [5.062, 8.024, 15.42], [9.709, 8.636, 15.785], [5.69, 3.741, 12.217], [6.688, 6.03, 15.512], [2.345, 6.062, 12.426], [0.417, 7.124, 17.709], [9.183, 7.253, 19.572], [3.769, 7.439, 18.012], [3.761, 2.369, 15.089], [8.721, 8.896, 13.42], [9.642, 3.016, 16.444], [3.435, 8.535, 14.587], [0.996, 0.231, 15.816], [0.87, 2.558, 12.153], [6.712, 7.92, 12.854]]}, "run_times": ["melt and quench of 2 cells with the learned potential PET-MAD, 64 runs (162 atoms): 3,407 to 6,170 s each on 4 vCPUs (AMD EPYC).", "r²SCAN relaxation, 128 runs (162 atoms): 111 to 1,262 s each on 16 vCPUs (AMD EPYC, Intel Xeon).", "HSE06 single point, 4 runs (162 atoms): 439 to 702 s each on 16 vCPUs (AMD EPYC)."]}